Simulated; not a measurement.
{"formula": "V3W3Sn2", "space_group": "R32", "property": "plasma frequency and Fermi velocity", "method": {"name": "r²SCAN", "program": "The DFT code and BoltzTraP2 26.3.1", "known_error": "In our tests on 28 metals, its plasma frequencies missed the measured ones by 13% in the median and were mostly too high, most of all in the magnets Fe and FeSn, at 1.7 and 2.6 times the measured."}, "notes": ["BoltzTraP2 interpolated the bands from 213 irreducible k-points. The sums over the Fermi surface are at 300 K, without spin–orbit coupling. The plasma frequency is Drude's, unscreened. All electrons are taken to have one mean free path λ, which isn't calculated. Correlations that make electrons heavier are left out.", "The remaining notes are on the crystal's structure and ground state.", "r²SCAN puts grey tin, the reference for Sn, about 0.1 eV per atom too far below white tin, the metal (against the real difference in Mehl et al., arXiv:2010.07168). So a metal's formation energy can be about 0.1 eV too high for each Sn atom, as our fit to measured intermetallics also finds, with a wide scatter. That changes its energy above the hull only where elemental Sn is a competing phase."], "values": {"plasma_frequency_eV": 3.0, "rms_fermi_velocity_1e5_m_per_s": 3.51, "resistivity_times_mean_free_path_1e-16_ohm_m2": 19.8, "lowest_plasma_frequency_eV": 2.96, "highest_plasma_frequency_eV": 3.08, "resistivity_times_mean_free_path_along_best_axis_1e-16_ohm_m2": 19.0, "resistivity_times_mean_free_path_along_worst_axis_1e-16_ohm_m2": 20.3}, "structure": {"cell": {"a": 7.115, "c": 8.628}, "sites": [["V", "9d", 0.2625, 0, 0], ["W", "9e", 0.7583, 0, 0.5], ["Sn", "6c", 0, 0, 0.2343]], "relaxed_in": "r²SCAN", "starting_structure": "a guess, made by putting other elements into a structure that a learned potential had relaxed, and scaling its cell"}, "ground_state": {"method": "r²SCAN", "program": "dft", "energy_above_hull_meV_per_atom": 145, "magnetic_order": "none"}, "notes_on_the_results": {"notes": ["The plasma frequency is 2.96 eV in the ab plane and 3.08 along c, with a root mean square of 3.00. On their own k-mesh, these sums have 0.44 states per eV and atom at the Fermi level.", "The resistivity times λ is 20.3 × 10⁻¹⁶ Ω m² in the ab plane and 19.0 along c, with a harmonic mean of 19.8."]}, "run_times": {"this_property": ["r²SCAN single point with band energies (8 atoms, 500 k-points, bands at 85 k-points): 24 s on 4 vCPUs (AMD EPYC).", "r²SCAN single point with band energies, 2 runs (8 atoms, 500 k-points): 9 s (bands at 213 k-points) and 17 s (bands at 320 k-points) on 16 vCPUs (AMD EPYC).", "BoltzTraP2, band interpolation and Boltzmann transport, 2 runs (8 atoms): 3 s (6 bands, 85 irreducible k-points) and 4 s (8 bands, 213 irreducible k-points) on 4 vCPUs (AMD EPYC).", "Together these used 9.0 vCPU-minutes."]}}